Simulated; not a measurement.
{"material": "amorphous Ta₀.₅Y₀.₅O₁.₂₂N₀.₅₂ on GaN", "family": "amorphous insulators on GaN and silicon carbide", "design": {"channel": "GaN", "host": "Ta", "guest": "Y", "share": 0.5, "nitrogen": 0.3}, "what": "one periodic stack of amorphous Ta₀.₅Y₀.₅O₁.₂₂N₀.₅₂ and GaN(0001), with two interfaces", "formula": "Ga120Ta19Y19H18N142O52", "method": "Quenched from the melt with the learned potential PET-MAD, and partly relaxed in r²SCAN with the channel's inner planes held. The barriers use this stack's line-up, HSE06 edges for the channel, and dielectric-dependent PBE0 edges for the vibrating glass. The channel is two mirrored halves, whose backs are capped with hydrogen and face each other across a gap.", "check_against_measurements": {"summary": "Barriers for holes were compared with 18 photoemission values from three groups, mostly of simple oxides on GaN. A change of insulator within one group's values was 0.63 eV off, against 1.03 eV for predicting no change, but among the metal oxides alone it was hardly better than predicting no change. Barriers for electrons failed the same check (1.6 eV off, no better than no change), and oxynitrides, the interface's own dipole and the other properties are unchecked.", "properties": {"barrier for holes": {"bar": "missed, with an error in a change of 0.63 eV, where 0.5 was allowed and predicting no change gives 1.03", "least_change_taken_as_resolved": "0.65 eV"}}, "failed": {"barrier for electrons": "an error in a change of 1.63 eV, against a bar of 0.50 and 1.60 for predicting no change"}}, "known_limit": "Against 12 measured cases on GaN and SiC, ten of this method's conduction edges were within about 0.8 eV, as often high as low. MgO's was about 3 eV too low, and that of an oxide of Al and Ti 1.5 eV too high. So a change in the barrier for electrons between insulators was no better than predicting none.", "caveats": ["By our own rule, a cell is partly crystallised if its cations' strongest Bragg peak is over half a perfect crystal's. Glassy ones have 0.15 to 0.4 of it, and some lie between.", "The hybrid's gaps of these glasses can miss those of real films by about 2 eV either way. Silica's is 9.9 eV against a measured 8.9 (Afanas'ev and Stesmans, 2000), and MgO's barriers on GaN are 2.3 eV for holes and 0.1 for electrons, against a measured 1.2 and 2.8 (Supardan and colleagues, 2019)."], "against_photoemission": "This very pair wasn't compared. In the check's Ta₂O₅ on GaN, the insulator's conduction edge over the channel's valence edge is 0.78 eV above one group's measured value, and the barrier for holes is 0.44 eV above one group's measured value. Nitrogen moves the valence edge, and this design may miss by another amount.", "quench_ps": 13.8, "partly_crystallised": false, "strongest_bragg_peak_of_the_cations": 0.23, "barriers_ev": {"electrons": 0.756, "holes": 0.248}, "r2scan_gap_at_one_k_point_ev": 1.917, "largest_force_left_ev_angstrom": 0.128, "structure_from_learned_potential": {"lattice_angstrom": [[9.567, 5.524, 0.0], [-9.567, 5.524, 0.0], [0.0, 0.0, 45.666]], "sites_fractional": [["Ga", 0.9962, 0.5041, 0.6125], ["Ga", 0.1742, 0.8441, 0.6169], ["Ga", 0.994, 0.9984, 0.6151], ["Ga", 0.1678, 0.3411, 0.6161], ["Ga", 0.3296, 0.6684, 0.6134], ["Ga", 0.3329, 0.1679, 0.6074], ["Ga", 0.5019, 0.5006, 0.614], ["Ga", 0.6624, 0.8328, 0.6152], ["Ga", 0.5064, 0.0073, 0.6127], ["Ga", 0.6648, 0.3332, 0.6127], ["Ga", 0.8311, 0.6697, 0.6168], ["Ga", 0.8363, 0.1741, 0.6166], ["N", 0.1656, 0.6721, 0.6003], ["N", 0.3386, 0.0051, 0.599], ["N", 0.1635, 0.1686, 0.6022], ["N", 0.335, 0.503, 0.6006], ["N", 0.4976, 0.8341, 0.6006], ["N", 0.498, 0.3348, 0.5988], ["N", 0.6668, 0.669, 0.6004], ["N", 0.8294, 0.0024, 0.6014], ["N", 0.6719, 0.1707, 0.5988], ["N", 0.8301, 0.5045, 0.6003], ["N", 0.0008, 0.8357, 0.6016], ["N", 0.0012, 0.3379, 0.6003], ["Ga", 0.1666, 0.6677, 0.5576], ["Ga", 0.3337, 0.9987, 0.5564], ["Ga", 0.1643, 0.1669, 0.5574], ["Ga", 0.3336, 0.5003, 0.5578], ["Ga", 0.5002, 0.8331, 0.5576], ["Ga", 0.5013, 0.3349, 0.5562], ["Ga", 0.6676, 0.6674, 0.5578], ["Ga", 0.8321, 0.0006, 0.5583], ["Ga", 0.6682, 0.1672, 0.5571], ["Ga", 0.8331, 0.5014, 0.5575], ["Ga", 1.0, 0.833, 0.5585], ["Ga", 0.9994, 0.3334, 0.5578], ["N", 0.0, 0.5, 0.5435], ["N", 0.1667, 0.8333, 0.5435], ["N", 0.0, 0.0, 0.5435], ["N", 0.1667, 0.3333, 0.5435], ["N", 0.3333, 0.6667, 0.5435], ["N", 0.3333, 0.1667, 0.5435], ["N", 0.5, 0.5, 0.5435], ["N", 0.6667, 0.8333, 0.5435], ["N", 0.5, 0.0, 0.5435], ["N", 0.6667, 0.3333, 0.5435], ["N", 0.8333, 0.6667, 0.5435], ["N", 0.8333, 0.1667, 0.5435], ["Ga", 0.0, 0.5, 0.5007], ["Ga", 0.1667, 0.8333, 0.5007], ["Ga", 0.0, 0.0, 0.5007], ["Ga", 0.1667, 0.3333, 0.5007], ["Ga", 0.3333, 0.6667, 0.5007], ["Ga", 0.3333, 0.1667, 0.5007], ["Ga", 0.5, 0.5, 0.5007], ["Ga", 0.6667, 0.8333, 0.5007], ["Ga", 0.5, 0.0, 0.5007], ["Ga", 0.6667, 0.3333, 0.5007], ["Ga", 0.8333, 0.6667, 0.5007], ["Ga", 0.8333, 0.1667, 0.5007], ["N", 0.1667, 0.6667, 0.4866], ["N", 0.3333, 1.0, 0.4866], ["N", 0.1667, 0.1667, 0.4866], ["N", 0.3333, 0.5, 0.4866], ["N", 0.5, 0.8333, 0.4866], ["N", 0.5, 0.3333, 0.4866], ["N", 0.6667, 0.6667, 0.4866], ["N", 0.8333, 1.0, 0.4866], ["N", 0.6667, 0.1667, 0.4866], ["N", 0.8333, 0.5, 0.4866], ["N", 0.0, 0.8333, 0.4866], ["N", 1.0, 0.3333, 0.4866], ["Ga", 0.1667, 0.6667, 0.4438], ["Ga", 0.3333, 1.0, 0.4438], ["Ga", 0.1667, 0.1667, 0.4438], ["Ga", 0.3333, 0.5, 0.4438], ["Ga", 0.5, 0.8333, 0.4438], ["Ga", 0.5, 0.3333, 0.4438], ["Ga", 0.6667, 0.6667, 0.4438], ["Ga", 0.8333, 1.0, 0.4438], ["Ga", 0.6667, 0.1667, 0.4438], ["Ga", 0.8333, 0.5, 0.4438], ["Ga", 0.0, 0.8333, 0.4438], ["Ga", 1.0, 0.3333, 0.4438], ["N", 0.0, 0.5, 0.4298], ["N", 0.1667, 0.8333, 0.4298], ["N", 0.0, 0.0, 0.4298], ["N", 0.1667, 0.3333, 0.4298], ["N", 0.3333, 0.6667, 0.4298], ["N", 0.3333, 0.1667, 0.4298], ["N", 0.5, 0.5, 0.4298], ["N", 0.6667, 0.8333, 0.4298], ["N", 0.5, 0.0, 0.4298], ["N", 0.6667, 0.3333, 0.4298], ["N", 0.8333, 0.6667, 0.4298], ["N", 0.8333, 0.1667, 0.4298], ["Ga", 0.0, 0.5, 0.3869], ["Ga", 0.1667, 0.8333, 0.3869], ["Ga", 0.0, 0.0, 0.3869], ["Ga", 0.1667, 0.3333, 0.3869], ["Ga", 0.3333, 0.6667, 0.3869], ["Ga", 0.3333, 0.1667, 0.3869], ["Ga", 0.5, 0.5, 0.3869], ["Ga", 0.6667, 0.8333, 0.3869], ["Ga", 0.5, 0.0, 0.3869], ["Ga", 0.6667, 0.3333, 0.3869], ["Ga", 0.8333, 0.6667, 0.3869], ["Ga", 0.8333, 0.1667, 0.3869], ["N", 0.1667, 0.6667, 0.3729], ["N", 0.3333, 1.0, 0.3729], ["N", 0.1667, 0.1667, 0.3729], ["N", 0.3333, 0.5, 0.3729], ["N", 0.5, 0.8333, 0.3729], ["N", 0.5, 0.3333, 0.3729], ["N", 0.6667, 0.6667, 0.3729], ["N", 0.8333, 1.0, 0.3729], ["N", 0.6667, 0.1667, 0.3729], ["N", 0.8333, 0.5, 0.3729], ["N", 0.0, 0.8333, 0.3729], ["N", 1.0, 0.3333, 0.3729], ["H", 0.3333, 1.0, 0.3506], ["H", 0.1667, 0.1667, 0.3506], ["H", 0.3333, 0.5, 0.3506], ["H", 0.5, 0.8333, 0.3506], ["H", 0.6667, 0.6667, 0.3506], ["H", 0.6667, 0.1667, 0.3506], ["H", 0.8333, 0.5, 0.3506], ["H", 0.0, 0.8333, 0.3506], ["H", 1.0, 0.3333, 0.3506], ["Ga", 0.0038, 0.4924, 0.9986], ["Ga", 0.1583, 0.8321, 0.9994], ["Ga", 0.0032, 0.0111, 0.0006], ["Ga", 0.1761, 0.3331, 0.002], ["Ga", 0.3362, 0.6706, 0.0073], ["Ga", 0.3427, 0.1698, 0.9953], ["Ga", 0.5037, 0.5056, 0.9966], ["Ga", 0.6723, 0.8367, 0.9979], ["Ga", 0.5018, 0.0004, 0.0015], ["Ga", 0.6705, 0.3366, 0.9983], ["Ga", 0.8341, 0.6677, 0.9992], ["Ga", 0.8288, 0.1666, 0.0036], ["N", 0.1659, 0.6669, 0.0132], ["N", 0.3309, 0.9995, 0.0123], ["N", 0.1784, 0.1671, 0.0142], ["N", 0.3402, 0.5052, 0.0143], ["N", 0.5053, 0.8344, 0.0149], ["N", 0.502, 0.3385, 0.0113], ["N", 0.6671, 0.6676, 0.0127], ["N", 0.832, 0.9998, 0.0152], ["N", 0.6617, 0.1705, 0.0157], ["N", 0.8394, 0.5015, 0.0129], ["N", 0.9967, 0.837, 0.014], ["N", 0.0053, 0.3304, 0.0149], ["Ga", 0.1646, 0.6666, 0.0572], ["Ga", 0.3326, 0.0009, 0.0559], ["Ga", 0.1687, 0.1657, 0.0567], ["Ga", 0.335, 0.4993, 0.0576], ["Ga", 0.503, 0.8352, 0.0578], ["Ga", 0.4998, 0.3336, 0.0553], ["Ga", 0.6665, 0.6667, 0.0559], ["Ga", 0.8331, 0.9991, 0.0573], ["Ga", 0.6658, 0.1679, 0.0576], ["Ga", 0.8337, 0.4999, 0.056], ["Ga", 0.999, 0.8338, 0.0566], ["Ga", 0.0008, 0.3333, 0.0573], ["N", 0.0, 0.5, 0.0709], ["N", 0.1667, 0.8333, 0.0709], ["N", 0.0, 0.0, 0.0709], ["N", 0.1667, 0.3333, 0.0709], ["N", 0.3333, 0.6667, 0.0709], ["N", 0.3333, 0.1667, 0.0709], ["N", 0.5, 0.5, 0.0709], ["N", 0.6667, 0.8333, 0.0709], ["N", 0.5, 0.0, 0.0709], ["N", 0.6667, 0.3333, 0.0709], ["N", 0.8333, 0.6667, 0.0709], ["N", 0.8333, 0.1667, 0.0709], ["Ga", 0.0, 0.5, 0.1137], ["Ga", 0.1667, 0.8333, 0.1137], ["Ga", 0.0, 0.0, 0.1137], ["Ga", 0.1667, 0.3333, 0.1137], ["Ga", 0.3333, 0.6667, 0.1137], ["Ga", 0.3333, 0.1667, 0.1137], ["Ga", 0.5, 0.5, 0.1137], ["Ga", 0.6667, 0.8333, 0.1137], ["Ga", 0.5, 0.0, 0.1137], ["Ga", 0.6667, 0.3333, 0.1137], ["Ga", 0.8333, 0.6667, 0.1137], ["Ga", 0.8333, 0.1667, 0.1137], ["N", 0.1667, 0.6667, 0.1278], ["N", 0.3333, 1.0, 0.1278], ["N", 0.1667, 0.1667, 0.1278], ["N", 0.3333, 0.5, 0.1278], ["N", 0.5, 0.8333, 0.1278], ["N", 0.5, 0.3333, 0.1278], ["N", 0.6667, 0.6667, 0.1278], ["N", 0.8333, 1.0, 0.1278], ["N", 0.6667, 0.1667, 0.1278], ["N", 0.8333, 0.5, 0.1278], ["N", 0.0, 0.8333, 0.1278], ["N", 1.0, 0.3333, 0.1278], ["Ga", 0.1667, 0.6667, 0.1706], ["Ga", 0.3333, 1.0, 0.1706], ["Ga", 0.1667, 0.1667, 0.1706], ["Ga", 0.3333, 0.5, 0.1706], ["Ga", 0.5, 0.8333, 0.1706], ["Ga", 0.5, 0.3333, 0.1706], ["Ga", 0.6667, 0.6667, 0.1706], ["Ga", 0.8333, 1.0, 0.1706], ["Ga", 0.6667, 0.1667, 0.1706], ["Ga", 0.8333, 0.5, 0.1706], ["Ga", 0.0, 0.8333, 0.1706], ["Ga", 1.0, 0.3333, 0.1706], ["N", 0.0, 0.5, 0.1846], ["N", 0.1667, 0.8333, 0.1846], ["N", 0.0, 0.0, 0.1846], ["N", 0.1667, 0.3333, 0.1846], ["N", 0.3333, 0.6667, 0.1846], ["N", 0.3333, 0.1667, 0.1846], ["N", 0.5, 0.5, 0.1846], ["N", 0.6667, 0.8333, 0.1846], ["N", 0.5, 0.0, 0.1846], ["N", 0.6667, 0.3333, 0.1846], ["N", 0.8333, 0.6667, 0.1846], ["N", 0.8333, 0.1667, 0.1846], ["Ga", 0.0, 0.5, 0.2275], ["Ga", 0.1667, 0.8333, 0.2275], ["Ga", 0.0, 0.0, 0.2275], ["Ga", 0.1667, 0.3333, 0.2275], ["Ga", 0.3333, 0.6667, 0.2275], ["Ga", 0.3333, 0.1667, 0.2275], ["Ga", 0.5, 0.5, 0.2275], ["Ga", 0.6667, 0.8333, 0.2275], ["Ga", 0.5, 0.0, 0.2275], ["Ga", 0.6667, 0.3333, 0.2275], ["Ga", 0.8333, 0.6667, 0.2275], ["Ga", 0.8333, 0.1667, 0.2275], ["N", 0.1667, 0.6667, 0.2415], ["N", 0.3333, 1.0, 0.2415], ["N", 0.1667, 0.1667, 0.2415], ["N", 0.3333, 0.5, 0.2415], ["N", 0.5, 0.8333, 0.2415], ["N", 0.5, 0.3333, 0.2415], ["N", 0.6667, 0.6667, 0.2415], ["N", 0.8333, 1.0, 0.2415], ["N", 0.6667, 0.1667, 0.2415], ["N", 0.8333, 0.5, 0.2415], ["N", 0.0, 0.8333, 0.2415], ["N", 1.0, 0.3333, 0.2415], ["H", 0.3333, 1.0, 0.2638], ["H", 0.1667, 0.1667, 0.2638], ["H", 0.3333, 0.5, 0.2638], ["H", 0.5, 0.8333, 0.2638], ["H", 0.6667, 0.6667, 0.2638], ["H", 0.6667, 0.1667, 0.2638], ["H", 0.8333, 0.5, 0.2638], ["H", 0.0, 0.8333, 0.2638], ["H", 1.0, 0.3333, 0.2638], ["O", 0.4982, 0.5244, 0.9547], ["Y", 0.3177, 0.9376, 0.9347], ["Y", 0.8126, 0.9392, 0.87], ["O", 0.4278, 0.4395, 0.7745], ["Y", 0.887, 0.5313, 0.9344], ["N", 0.4459, 0.2759, 0.8925], ["O", 0.3896, 0.1775, 0.9528], ["Ta", 0.2277, 0.3934, 0.7942], ["O", 0.5107, 0.4849, 0.6539], ["O", 0.571, 0.0683, 0.7092], ["O", 0.0838, 0.4144, 0.7113], ["O", 0.2073, 0.1792, 0.7016], ["Ta", 0.0306, 0.8719, 0.7466], ["Y", 0.0068, 0.1787, 0.687], ["Y", 0.2577, 0.7115, 0.8142], ["N", 0.6975, 0.5465, 0.7611], ["O", 0.222, 0.0213, 0.7501], ["Ta", 0.5621, 0.2579, 0.923], ["O", 0.9406, 0.7012, 0.8936], ["N", 0.1617, 0.3681, 0.6567], ["O", 0.4015, 0.9382, 0.8156], ["O", 0.2072, 0.333, 0.9631], ["Ta", 0.9654, 0.168, 0.7679], ["Y", 0.4672, 0.943, 0.8627], ["O", 0.4565, 0.7592, 0.7137], ["O", 0.954, 0.991, 0.6557], ["O", 0.6784, 0.3601, 0.9576], ["Ta", 0.873, 0.5716, 0.7865], ["N", 0.6421, 0.3101, 0.6529], ["O", 0.9134, 0.7769, 0.7859], ["O", 0.3192, 0.6631, 0.6559], ["Ta", 0.5447, 0.6843, 0.9293], ["N", 0.405, 0.1792, 0.8041], ["N", 0.6664, 0.8395, 0.9558], ["N", 0.9735, 0.8667, 0.7086], ["Y", 0.6655, 0.4762, 0.6823], ["O", 0.8426, 0.1923, 0.7441], ["N", 0.5531, 0.4231, 0.8312], ["O", 0.596, 0.1939, 0.8496], ["O", 0.6633, 0.6727, 0.708], ["Ta", 0.4562, 0.2373, 0.8504], ["O", 0.1477, 0.3557, 0.9053], ["N", 0.3889, 0.7111, 0.8521], ["O", 0.3986, 0.7218, 0.9283], ["N", 0.0233, 0.3008, 0.7988], ["O", 0.8037, 0.9798, 0.7041], ["Ta", 0.6795, 0.0201, 0.9393], ["Ta", 0.1343, 0.5059, 0.6749], ["O", 0.1523, 0.9758, 0.9103], ["Ta", 0.6833, 0.1895, 0.6741], ["O", 0.9921, 0.6793, 0.745], ["Ta", 0.8153, 0.8401, 0.6798], ["Y", 0.6321, 0.9321, 0.7348], ["O", 0.7359, 0.3369, 0.7079], ["O", 0.2752, 0.8235, 0.7676], ["O", 0.67, 0.7557, 0.8958], ["Y", 0.5083, 0.5985, 0.8532], ["Y", 0.4653, 0.616, 0.6807], ["O", 0.7104, 0.782, 0.8302], ["Ta", 0.3084, 0.2473, 0.7342], ["Ta", 0.5731, 0.5919, 0.7469], ["N", 0.5766, 0.0607, 0.7685], ["Y", 0.9597, 0.8693, 0.9364], ["N", 0.2148, 0.8818, 0.6563], ["Ta", 0.5456, 0.3653, 0.7916], ["Ta", 0.7818, 0.8465, 0.7933], ["O", 0.0041, 0.0465, 0.9611], ["Ta", 0.938, 0.5703, 0.8626], ["Y", 0.2438, 0.594, 0.8921], ["O", 0.0083, 0.4638, 0.959], ["O", 0.4331, 0.4402, 0.7176], ["O", 0.88, 0.3805, 0.8455], ["N", 0.8297, 0.0793, 0.9091], ["N", 0.8461, 0.1987, 0.6583], ["O", 0.9406, 0.9782, 0.7607], ["O", 0.3031, 0.4173, 0.8308], ["N", 0.1068, 0.7116, 0.8486], ["N", 0.5723, 0.0973, 0.9112], ["Y", 0.157, 0.6137, 0.7456], ["O", 0.0378, 0.5668, 0.789], ["O", 0.8156, 0.0347, 0.797], ["Y", 0.006, 0.2557, 0.9416], ["O", 0.4239, 0.535, 0.8977], ["O", 0.1276, 0.8222, 0.9595], ["O", 0.7184, 0.056, 0.852], ["O", 0.9984, 0.5282, 0.6545], ["Y", 0.7932, 0.2384, 0.8837], ["Y", 0.0353, 0.7367, 0.6795], ["N", 0.7939, 0.1607, 0.9639], ["N", 0.1688, 0.2526, 0.7592], ["O", 0.8365, 0.6718, 0.9587], ["O", 0.8385, 0.5819, 0.8256], ["O", 0.2777, 0.5695, 0.7799], ["N", 0.8252, 0.6811, 0.6591], ["O", 0.1811, 0.6837, 0.7006], ["O", 0.3019, 0.0363, 0.8568], ["O", 0.0041, 0.9365, 0.8586], ["O", 0.2765, 0.8327, 0.8932], ["Ta", 0.6524, 0.235, 0.745], ["O", 0.542, 0.0182, 0.6526], ["Y", 0.7691, 0.2083, 0.8146], ["Y", 0.3797, 0.8746, 0.6827], ["Y", 0.3188, 0.3408, 0.9235], ["N", 0.4813, 0.2342, 0.7466], ["N", 0.7318, 0.356, 0.782], ["O", 0.002, 0.4959, 0.8945], ["O", 0.7314, 0.3892, 0.902], ["Ta", 0.3901, 0.0183, 0.7792], ["Ta", 0.1328, 0.8883, 0.8731], ["N", 0.627, 0.7658, 0.768], ["O", 0.6445, 0.8008, 0.6563], ["O", 0.4941, 0.9699, 0.9623]]}, "structure_after_r2scan": {"lattice_angstrom": [[9.567, 5.524, 0.0], [-9.567, 5.524, 0.0], [0.0, 0.0, 45.666]], "sites_fractional": [["Ga", 0.9962, 0.5008, 0.6125], ["Ga", 0.1719, 0.8399, 0.6175], ["Ga", 0.9944, 0.9961, 0.6147], ["Ga", 0.1673, 0.339, 0.6163], ["Ga", 0.3292, 0.6661, 0.6141], ["Ga", 0.3332, 0.1658, 0.6084], ["Ga", 0.5018, 0.498, 0.6148], ["Ga", 0.6633, 0.8298, 0.6155], ["Ga", 0.5053, 0.0037, 0.6131], ["Ga", 0.6645, 0.3305, 0.613], ["Ga", 0.8308, 0.6673, 0.6172], ["Ga", 0.8357, 0.1713, 0.6163], ["N", 0.1654, 0.6689, 0.6004], ["N", 0.3375, 0.0021, 0.5996], ["N", 0.1638, 0.1667, 0.6022], ["N", 0.3356, 0.5015, 0.601], ["N", 0.498, 0.8315, 0.601], ["N", 0.4979, 0.3329, 0.5991], ["N", 0.6662, 0.6659, 0.6005], ["N", 0.8295, 0.9997, 0.6013], ["N", 0.6703, 0.1674, 0.5989], ["N", 0.8303, 0.5019, 0.6005], ["N", 0.0002, 0.8335, 0.6014], ["N", 0.0009, 0.3355, 0.6001], ["Ga", 0.1667, 0.6674, 0.5578], ["Ga", 0.3336, 0.9985, 0.5569], ["Ga", 0.1646, 0.1668, 0.5576], ["Ga", 0.3338, 0.5003, 0.5581], ["Ga", 0.5001, 0.8327, 0.5579], ["Ga", 0.501, 0.3347, 0.5565], ["Ga", 0.6674, 0.6669, 0.5581], ["Ga", 0.832, 0.0001, 0.5583], ["Ga", 0.6679, 0.1668, 0.5572], ["Ga", 0.8331, 0.5012, 0.5577], ["Ga", 0.9998, 0.8325, 0.5586], ["Ga", 0.9995, 0.3332, 0.5578], ["N", 0.0, 0.5, 0.5435], ["N", 0.1667, 0.8333, 0.5435], ["N", 0.0, 0.0, 0.5435], ["N", 0.1667, 0.3333, 0.5435], ["N", 0.3333, 0.6667, 0.5435], ["N", 0.3333, 0.1667, 0.5435], ["N", 0.5, 0.5, 0.5435], ["N", 0.6667, 0.8333, 0.5435], ["N", 0.5, 0.0, 0.5435], ["N", 0.6667, 0.3333, 0.5435], ["N", 0.8333, 0.6667, 0.5435], ["N", 0.8333, 0.1667, 0.5435], ["Ga", 0.0, 0.5, 0.5007], ["Ga", 0.1667, 0.8333, 0.5007], ["Ga", 0.0, 0.0, 0.5007], ["Ga", 0.1667, 0.3333, 0.5007], ["Ga", 0.3333, 0.6667, 0.5007], ["Ga", 0.3333, 0.1667, 0.5007], ["Ga", 0.5, 0.5, 0.5007], ["Ga", 0.6667, 0.8333, 0.5007], ["Ga", 0.5, 0.0, 0.5007], ["Ga", 0.6667, 0.3333, 0.5007], ["Ga", 0.8333, 0.6667, 0.5007], ["Ga", 0.8333, 0.1667, 0.5007], ["N", 0.1667, 0.6667, 0.4866], ["N", 0.3333, 1.0, 0.4866], ["N", 0.1667, 0.1667, 0.4866], ["N", 0.3333, 0.5, 0.4866], ["N", 0.5, 0.8333, 0.4866], ["N", 0.5, 0.3333, 0.4866], ["N", 0.6667, 0.6667, 0.4866], ["N", 0.8333, 1.0, 0.4866], ["N", 0.6667, 0.1667, 0.4866], ["N", 0.8333, 0.5, 0.4866], ["N", 0.0, 0.8333, 0.4866], ["N", 1.0, 0.3333, 0.4866], ["Ga", 0.1667, 0.6667, 0.4438], ["Ga", 0.3333, 1.0, 0.4438], ["Ga", 0.1667, 0.1667, 0.4438], ["Ga", 0.3333, 0.5, 0.4438], ["Ga", 0.5, 0.8333, 0.4438], ["Ga", 0.5, 0.3333, 0.4438], ["Ga", 0.6667, 0.6667, 0.4438], ["Ga", 0.8333, 1.0, 0.4438], ["Ga", 0.6667, 0.1667, 0.4438], ["Ga", 0.8333, 0.5, 0.4438], ["Ga", 0.0, 0.8333, 0.4438], ["Ga", 1.0, 0.3333, 0.4438], ["N", 0.0, 0.5, 0.4298], ["N", 0.1667, 0.8333, 0.4298], ["N", 0.0, 0.0, 0.4298], ["N", 0.1667, 0.3333, 0.4298], ["N", 0.3333, 0.6667, 0.4298], ["N", 0.3333, 0.1667, 0.4298], ["N", 0.5, 0.5, 0.4298], ["N", 0.6667, 0.8333, 0.4298], ["N", 0.5, 0.0, 0.4298], ["N", 0.6667, 0.3333, 0.4298], ["N", 0.8333, 0.6667, 0.4298], ["N", 0.8333, 0.1667, 0.4298], ["Ga", 0.0, 0.5, 0.3869], ["Ga", 0.1667, 0.8333, 0.3869], ["Ga", 0.0, 0.0, 0.3869], ["Ga", 0.1667, 0.3333, 0.3869], ["Ga", 0.3333, 0.6667, 0.3869], ["Ga", 0.3333, 0.1667, 0.3869], ["Ga", 0.5, 0.5, 0.3869], ["Ga", 0.6667, 0.8333, 0.3869], ["Ga", 0.5, 0.0, 0.3869], ["Ga", 0.6667, 0.3333, 0.3869], ["Ga", 0.8333, 0.6667, 0.3869], ["Ga", 0.8333, 0.1667, 0.3869], ["N", 0.1667, 0.6667, 0.3729], ["N", 0.3333, 1.0, 0.3729], ["N", 0.1667, 0.1667, 0.3729], ["N", 0.3333, 0.5, 0.3729], ["N", 0.5, 0.8333, 0.3729], ["N", 0.5, 0.3333, 0.3729], ["N", 0.6667, 0.6667, 0.3729], ["N", 0.8333, 1.0, 0.3729], ["N", 0.6667, 0.1667, 0.3729], ["N", 0.8333, 0.5, 0.3729], ["N", 0.0, 0.8333, 0.3729], ["N", 1.0, 0.3333, 0.3729], ["H", 0.3333, 1.0, 0.3506], ["H", 0.1667, 0.1667, 0.3506], ["H", 0.3333, 0.5, 0.3506], ["H", 0.5, 0.8333, 0.3506], ["H", 0.6667, 0.6667, 0.3506], ["H", 0.6667, 0.1667, 0.3506], ["H", 0.8333, 0.5, 0.3506], ["H", 0.0, 0.8333, 0.3506], ["H", 1.0, 0.3333, 0.3506], ["Ga", 0.0032, 0.4921, 0.9985], ["Ga", 0.1591, 0.825, 0.0001], ["Ga", 0.0023, 0.0082, 0.9992], ["Ga", 0.1721, 0.3311, 0.0022], ["Ga", 0.3349, 0.6687, 0.0072], ["Ga", 0.3404, 0.1674, 0.9962], ["Ga", 0.5023, 0.504, 0.9978], ["Ga", 0.6706, 0.8348, 0.9983], ["Ga", 0.4993, 0.9986, 0.0015], ["Ga", 0.6685, 0.3367, 0.9983], ["Ga", 0.8358, 0.6714, 0.9979], ["Ga", 0.8254, 0.1638, 0.0025], ["N", 0.1645, 0.6606, 0.015], ["N", 0.3295, 0.9974, 0.0129], ["N", 0.1755, 0.1653, 0.014], ["N", 0.3381, 0.5027, 0.0145], ["N", 0.5041, 0.8331, 0.0151], ["N", 0.5005, 0.3367, 0.012], ["N", 0.6675, 0.6667, 0.0129], ["N", 0.8319, 0.999, 0.0149], ["N", 0.6604, 0.1699, 0.0153], ["N", 0.8383, 0.5029, 0.0122], ["N", 0.9987, 0.837, 0.0135], ["N", 0.001, 0.3276, 0.0147], ["Ga", 0.1645, 0.6656, 0.0577], ["Ga", 0.3323, 0.0005, 0.056], ["Ga", 0.168, 0.1651, 0.0564], ["Ga", 0.3346, 0.4991, 0.0576], ["Ga", 0.5027, 0.8349, 0.0577], ["Ga", 0.4996, 0.3332, 0.0556], ["Ga", 0.667, 0.6668, 0.0559], ["Ga", 0.8333, 0.9994, 0.0569], ["Ga", 0.6658, 0.1679, 0.0573], ["Ga", 0.8338, 0.5007, 0.0556], ["Ga", 0.999, 0.834, 0.0561], ["Ga", 1.0, 0.3328, 0.057], ["N", 0.0, 0.5, 0.0709], ["N", 0.1667, 0.8333, 0.0709], ["N", 0.0, 0.0, 0.0709], ["N", 0.1667, 0.3333, 0.0709], ["N", 0.3333, 0.6667, 0.0709], ["N", 0.3333, 0.1667, 0.0709], ["N", 0.5, 0.5, 0.0709], ["N", 0.6667, 0.8333, 0.0709], ["N", 0.5, 0.0, 0.0709], ["N", 0.6667, 0.3333, 0.0709], ["N", 0.8333, 0.6667, 0.0709], ["N", 0.8333, 0.1667, 0.0709], ["Ga", 0.0, 0.5, 0.1137], ["Ga", 0.1667, 0.8333, 0.1137], ["Ga", 0.0, 0.0, 0.1137], ["Ga", 0.1667, 0.3333, 0.1137], ["Ga", 0.3333, 0.6667, 0.1137], ["Ga", 0.3333, 0.1667, 0.1137], ["Ga", 0.5, 0.5, 0.1137], ["Ga", 0.6667, 0.8333, 0.1137], ["Ga", 0.5, 0.0, 0.1137], ["Ga", 0.6667, 0.3333, 0.1137], ["Ga", 0.8333, 0.6667, 0.1137], ["Ga", 0.8333, 0.1667, 0.1137], ["N", 0.1667, 0.6667, 0.1278], ["N", 0.3333, 1.0, 0.1278], ["N", 0.1667, 0.1667, 0.1278], ["N", 0.3333, 0.5, 0.1278], ["N", 0.5, 0.8333, 0.1278], ["N", 0.5, 0.3333, 0.1278], ["N", 0.6667, 0.6667, 0.1278], ["N", 0.8333, 1.0, 0.1278], ["N", 0.6667, 0.1667, 0.1278], ["N", 0.8333, 0.5, 0.1278], ["N", 0.0, 0.8333, 0.1278], ["N", 1.0, 0.3333, 0.1278], ["Ga", 0.1667, 0.6667, 0.1706], ["Ga", 0.3333, 1.0, 0.1706], ["Ga", 0.1667, 0.1667, 0.1706], ["Ga", 0.3333, 0.5, 0.1706], ["Ga", 0.5, 0.8333, 0.1706], ["Ga", 0.5, 0.3333, 0.1706], ["Ga", 0.6667, 0.6667, 0.1706], ["Ga", 0.8333, 1.0, 0.1706], ["Ga", 0.6667, 0.1667, 0.1706], ["Ga", 0.8333, 0.5, 0.1706], ["Ga", 0.0, 0.8333, 0.1706], ["Ga", 1.0, 0.3333, 0.1706], ["N", 0.0, 0.5, 0.1846], ["N", 0.1667, 0.8333, 0.1846], ["N", 0.0, 0.0, 0.1846], ["N", 0.1667, 0.3333, 0.1846], ["N", 0.3333, 0.6667, 0.1846], ["N", 0.3333, 0.1667, 0.1846], ["N", 0.5, 0.5, 0.1846], ["N", 0.6667, 0.8333, 0.1846], ["N", 0.5, 0.0, 0.1846], ["N", 0.6667, 0.3333, 0.1846], ["N", 0.8333, 0.6667, 0.1846], ["N", 0.8333, 0.1667, 0.1846], ["Ga", 0.0, 0.5, 0.2275], ["Ga", 0.1667, 0.8333, 0.2275], ["Ga", 0.0, 0.0, 0.2275], ["Ga", 0.1667, 0.3333, 0.2275], ["Ga", 0.3333, 0.6667, 0.2275], ["Ga", 0.3333, 0.1667, 0.2275], ["Ga", 0.5, 0.5, 0.2275], ["Ga", 0.6667, 0.8333, 0.2275], ["Ga", 0.5, 0.0, 0.2275], ["Ga", 0.6667, 0.3333, 0.2275], ["Ga", 0.8333, 0.6667, 0.2275], ["Ga", 0.8333, 0.1667, 0.2275], ["N", 0.1667, 0.6667, 0.2415], ["N", 0.3333, 1.0, 0.2415], ["N", 0.1667, 0.1667, 0.2415], ["N", 0.3333, 0.5, 0.2415], ["N", 0.5, 0.8333, 0.2415], ["N", 0.5, 0.3333, 0.2415], ["N", 0.6667, 0.6667, 0.2415], ["N", 0.8333, 1.0, 0.2415], ["N", 0.6667, 0.1667, 0.2415], ["N", 0.8333, 0.5, 0.2415], ["N", 0.0, 0.8333, 0.2415], ["N", 1.0, 0.3333, 0.2415], ["H", 0.3333, 1.0, 0.2638], ["H", 0.1667, 0.1667, 0.2638], ["H", 0.3333, 0.5, 0.2638], ["H", 0.5, 0.8333, 0.2638], ["H", 0.6667, 0.6667, 0.2638], ["H", 0.6667, 0.1667, 0.2638], ["H", 0.8333, 0.5, 0.2638], ["H", 0.0, 0.8333, 0.2638], ["H", 1.0, 0.3333, 0.2638], ["O", 0.4922, 0.5217, 0.9564], ["Y", 0.299, 0.9281, 0.9358], ["Y", 0.7868, 0.9172, 0.8634], ["O", 0.4001, 0.4191, 0.7755], ["Y", 0.8833, 0.5334, 0.935], ["N", 0.4345, 0.261, 0.8937], ["O", 0.3808, 0.1711, 0.9538], ["Ta", 0.1978, 0.3543, 0.7978], ["O", 0.5094, 0.4808, 0.6549], ["O", 0.5667, 0.0683, 0.7094], ["O", 0.0609, 0.3927, 0.7102], ["O", 0.1978, 0.1812, 0.703], ["Ta", 0.0074, 0.843, 0.7484], ["Y", 0.0016, 0.1776, 0.6874], ["Y", 0.2324, 0.6778, 0.8161], ["N", 0.6784, 0.5749, 0.773], ["O", 0.1974, 0.9751, 0.7545], ["Ta", 0.5557, 0.2479, 0.9236], ["O", 0.9157, 0.674, 0.8927], ["N", 0.1583, 0.3626, 0.6568], ["O", 0.3741, 0.9071, 0.8179], ["O", 0.1954, 0.3312, 0.9632], ["Ta", 0.9404, 0.1163, 0.7754], ["Y", 0.4435, 0.9209, 0.8641], ["O", 0.4697, 0.7727, 0.711], ["O", 0.9586, 0.9885, 0.6556], ["O", 0.6724, 0.3616, 0.9578], ["Ta", 0.8495, 0.5517, 0.7891], ["N", 0.639, 0.3046, 0.653], ["O", 0.9221, 0.7649, 0.7904], ["O", 0.3173, 0.6595, 0.6563], ["Ta", 0.5425, 0.6768, 0.9295], ["N", 0.3813, 0.1556, 0.8022], ["N", 0.6673, 0.8357, 0.9562], ["N", 0.9646, 0.8494, 0.7086], ["Y", 0.6668, 0.4727, 0.6824], ["O", 0.8163, 0.1522, 0.755], ["N", 0.5303, 0.3964, 0.8324], ["O", 0.567, 0.1694, 0.8501], ["O", 0.6458, 0.6422, 0.7113], ["Ta", 0.4274, 0.2114, 0.8522], ["O", 0.1488, 0.3489, 0.9056], ["N", 0.3691, 0.6867, 0.854], ["O", 0.4091, 0.7305, 0.9268], ["N", 0.9986, 0.2573, 0.805], ["O", 0.8017, 0.9753, 0.7036], ["Ta", 0.6674, 0.0091, 0.9394], ["Ta", 0.1334, 0.4999, 0.6756], ["O", 0.1121, 0.9357, 0.9131], ["Ta", 0.6788, 0.1829, 0.6739], ["O", 0.9596, 0.6475, 0.7457], ["Ta", 0.8251, 0.8425, 0.6797], ["Y", 0.6332, 0.9338, 0.7361], ["O", 0.7355, 0.3288, 0.7087], ["O", 0.2486, 0.7786, 0.7704], ["O", 0.6826, 0.7511, 0.8989], ["Y", 0.4773, 0.5616, 0.8537], ["Y", 0.4693, 0.6212, 0.6809], ["O", 0.6737, 0.7297, 0.8308], ["Ta", 0.2961, 0.2719, 0.7348], ["Ta", 0.5465, 0.5891, 0.7495], ["N", 0.5342, 0.0474, 0.7659], ["Y", 0.895, 0.8728, 0.9306], ["N", 0.2054, 0.8679, 0.657], ["Ta", 0.5157, 0.3439, 0.7932], ["Ta", 0.7494, 0.7833, 0.7936], ["O", 0.9958, 0.0422, 0.9601], ["Ta", 0.9196, 0.5449, 0.8638], ["Y", 0.233, 0.5844, 0.8946], ["O", 0.9987, 0.4558, 0.9592], ["O", 0.3729, 0.4633, 0.7216], ["O", 0.8545, 0.3538, 0.8454], ["N", 0.8128, 0.0535, 0.9081], ["N", 0.8379, 0.1891, 0.6576], ["O", 0.8884, 0.9235, 0.7586], ["O", 0.2784, 0.3784, 0.8342], ["N", 0.086, 0.6906, 0.8497], ["N", 0.5604, 0.0848, 0.9113], ["Y", 0.1213, 0.575, 0.7477], ["O", 0.0049, 0.5301, 0.7906], ["O", 0.8193, 0.9793, 0.8062], ["Y", 0.999, 0.2546, 0.9405], ["O", 0.4223, 0.528, 0.9], ["O", 0.1401, 0.7796, 0.9617], ["O", 0.6903, 0.038, 0.8503], ["O", 0.9995, 0.5209, 0.6543], ["Y", 0.7709, 0.214, 0.8833], ["Y", 0.0307, 0.7221, 0.6811], ["N", 0.7855, 0.1535, 0.9627], ["N", 0.1411, 0.2115, 0.7636], ["O", 0.8397, 0.6864, 0.9575], ["O", 0.814, 0.5559, 0.8281], ["O", 0.2364, 0.5258, 0.7827], ["N", 0.826, 0.6751, 0.6593], ["O", 0.1786, 0.6687, 0.7032], ["O", 0.2734, 0.0146, 0.8583], ["O", 0.9814, 0.9155, 0.8605], ["O", 0.2575, 0.8163, 0.8947], ["Ta", 0.6184, 0.2257, 0.7428], ["O", 0.5338, 0.0117, 0.6532], ["Y", 0.7463, 0.1925, 0.8134], ["Y", 0.3741, 0.8723, 0.6846], ["Y", 0.3145, 0.3329, 0.9255], ["N", 0.4728, 0.266, 0.7388], ["N", 0.6996, 0.3426, 0.7803], ["O", 0.9895, 0.4749, 0.8955], ["O", 0.723, 0.376, 0.9025], ["Ta", 0.3532, 0.977, 0.7818], ["Ta", 0.1046, 0.8607, 0.8752], ["N", 0.5906, 0.757, 0.7689], ["O", 0.6503, 0.797, 0.6562], ["O", 0.4861, 0.964, 0.9625]]}, "definitions": "The barrier for holes is the channel's valence edge less the insulator's, and that for electrons is the insulator's conduction edge less the channel's. By our own rule, the glass's valence edge passes over one filled level for every 20 anions, which in oxides usually puts it 0.2 to 0.7 eV under the highest, and with nitrogen can put it further. Its conduction edge passes over up to as many empty levels that are spread over fewer than ten atoms.", "run_times": ["r²SCAN and HSE06 on the channel's crystal (4 atoms): 11 s on 16 vCPUs (Intel Xeon).", "melt, quench and vibrations of the glass with PET-MAD, 6 runs (104 atoms): 2,292 to 4,140 s each on 4 vCPUs (AMD EPYC).", "r²SCAN relaxation of the glass in the DFT code, 6 runs (104 atoms): 187 to 1,964 s each on 16 vCPUs (AMD EPYC, Intel Xeon).", "levels of the glass in the DFT code, once with HSE06 and twice with dielectric-dependent PBE0, 6 runs (104 atoms): 296 to 959 s each on 16 vCPUs (AMD EPYC, Intel Xeon).", "melt and quench of the insulator on the channel with PET-MAD, 10 runs (280 atoms): 1,404 to 2,167 s each on 16 vCPUs (AMD EPYC).", "r²SCAN relaxation of the stack in the DFT code, 10 runs (370 atoms): 346 to 1,649 s each on 16 vCPUs (AMD EPYC, Intel Xeon)."]}